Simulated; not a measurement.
{"formula": "Mg(NO3)2·2H2O", "space_group": "P2_1/c", "property": "surface energy and band edges", "of": {"face": "(0 0 1)", "termination": "O, with half a plane of O at 0.19 Å and N at 0.61 Å beneath it as cut"}, "method": {"name": "r²SCAN+rVV10 on a slab, with HSE06 for the band edges that are marked so", "program": "dft", "known_error": "In our tests on ten faces, ionisation energies were on average 0.4 eV off in HSE06 and 0.8 in r²SCAN, and up to 1.1 and 1.7 too low (MgO), and seven faces' affinities 0.3 and 0.4 eV off on average, and up to 0.9 and 1.2; the surface energy is untested."}, "notes": ["The band edges are the crystal's own, and leave out the face's states in the gap.", "Layers, chains or molecules can stay where the learned potential left them, with forces under the limit, so the outer atoms' moves are unsure.", "The cut isn't flat, but goes round some atoms.", "The slab is bare and stoichiometric. A learned potential (PET-OMat) chose its cut and starting positions, from which r²SCAN+rVV10 relaxed it, with its middle held. A reconstruction may have been missed.", "The remaining notes are on the crystal's structure and ground state.", "The gap in r²SCAN+rVV10 is typically 20 to 30% too narrow, by our tests."], "caution": "Some of these results are doubtful; see the notes after them.", "structure": {"cell": {"a": 5.682, "b": 5.862, "c": 8.504, "beta": 91.21}, "sites": [["Mg", "2a", 0, 0, 0], ["N", "4e", 0.2508, 0.1543, 0.3025], ["H", "4e", 0.3261, 0.7003, 0.0971], ["H", "4e", 0.3963, 0.7009, 0.4384], ["O", "4e", 0.0605, 0.1144, 0.2311], ["O", "4e", 0.2592, 0.7409, 0.4988], ["O", "4e", 0.2481, 0.2314, 0.9275], ["O", "4e", 0.4413, 0.0825, 0.2537]], "relaxed_in": "r²SCAN+rVV10", "starting_structure": "a calculated one from the Materials Project", "slab": {"atoms": 90, "thickness_A": 25.5, "surface_cell": {"a": 5.68, "b": 5.86, "gamma": 90.0}}}, "values": {"surface_energy_J_per_m2": 0.43, "ionisation_energy_eV": 8.32, "electron_affinity_eV": 4.29, "ionisation_energy_hse06_eV": 9.35, "electron_affinity_hse06_eV": 3.79, "gap_at_face_eV": 3.42, "filled_surface_states_above_valence_top_eV": 0.61, "tensile_surface_stress_averaged_over_directions_N_per_m": 0.1, "outer_atoms_move_out_from_slab_middle_A": {"O": -0.16}}, "ground_state": {"method": "r²SCAN+rVV10", "program": "dft", "energy_above_hull_meV_per_atom": 0, "magnetic_order": "none"}, "notes_on_the_results": {"notes": ["Relaxing moves H atoms by up to 1.3 Å, so the values are of a face that has rearranged, and may no longer end as it was cut.", "The cut breaks 6.0 Mg–O (2.10 Å) bonds per nm², besides 6.0 H···O (2.02 Å) hydrogen bonds, for the two new faces together."]}, "run_times": {"this_property": ["The learned potential PET-OMat, first guess at the structure, which DFT may not use (30 atoms): 18 s on 4 vCPUs (AMD EPYC).", "The learned potential PET-OMat, screening and relaxations of candidate slabs, 4 runs: from 11 s (at most 200 atoms) to 13 min (at most 128 atoms, 12 faces) on 16 vCPUs (AMD EPYC), summing to 22 min.", "r²SCAN+rVV10 relaxation in a fixed cell, 5 runs (cell with vacuum): from 26 s (90 atoms, 6 k-points, 7 steps) to 39 s (60 atoms, 6 k-points, 11 steps) on 16 vCPUs (AMD EPYC), summing to 2.8 min.", "r²SCAN+rVV10 single point, 9 runs: from 5 s (30 atoms, 48 k-points) to 23 s (90 atoms, 16 k-points, cell with vacuum) on 16 vCPUs (AMD EPYC), summing to 2.4 min.", "r²SCAN+rVV10 single point (30 atoms, 60 k-points): 8 s on 16 vCPUs (AMD EPYC).", "r²SCAN+rVV10 single point with band energies, 2 runs (90 atoms, cell with vacuum): 45 s (12 k-points, bands at 22 k-points) and 64 s (16 k-points, bands at 28 k-points) on 16 vCPUs (AMD EPYC).", "r²SCAN+rVV10 single point with band energies, 2 runs (30 atoms, 24 k-points, bands at 1 k-point): 8 to 9 s each on 4 vCPUs (AMD EPYC).", "HSE06 single point (30 atoms, 24 k-points): 15 s on 16 vCPUs (AMD EPYC).", "HSE06 single point, 2 runs (60 atoms, cell with vacuum): 71 s (6 k-points) and 79 s (9 k-points) on 16 vCPUs (AMD EPYC).", "Together these used 8.6 vCPU-hours.", "These runs were for 3 cuts of its faces together."]}}